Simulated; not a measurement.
{"property": "core-level binding energies and their shifts (XPS)", "surface": "bare Rh(111)", "species": "TiBr4 (titanium tetrabromide), adsorbed whole. Its Ti is bonded to 4 Rh of the surface; 2 of its Br are each bonded to 2 Rh of the surface; 1 of its Br is bonded to 1 Rh of the surface; 1 of its Br is bonded to 3 Rh of the surface.", "structure_from": "r²SCAN+rVV10 in our DFT code relaxed it, after a search with a learned potential. It's the lowest structure found in which the adsorbate stays whole, and its reactions, which may lead lower, weren't searched for. In that functional it lies at -3.88 eV from the clean slab and the free adsorbate.", "series": ["Core levels after adsorption of compounds of Ti on bare Rh(111), changing the ligands", "Core levels after adsorption of TiBr4 on the close-packed faces of bare metals, changing the metal"], "slab": "The slab was cut from the bulk crystal, with 4 atomic layers. The lowest 2 are held at the bulk's places. Here its cell has 64 Rh, Ti and 4 Br in all, on 0.99 nm², which makes 1.01 of the added species per nm².", "definition": "A binding energy is the energy that takes one electron out of that atom's core shell, with the other electrons relaxed and the nuclei held, as in the main line of an X-ray photoelectron spectrum (XPS). It counts from the Fermi level. For a shift from a gas, the clean face's work function is added. A shift is this line less the other, so that a positive one is a higher binding energy. Its initial-state part is the change in the depth of the shell's Kohn–Sham level without a hole, and its final-state part is the rest, which is negative where the hole is better screened. Satellites, multiplets and vibrations are left out.", "method": "Plane-wave PAW DFT in VASP 6.6.1, in r²SCAN, RPBE and PBEsol, all on that one structure, with a cutoff of 450 eV, real-space projectors, Gaussian smearing of 0.15 eV, a Γ-centred 3×3 mesh, and the Coulomb kernel cut off across the vacuum. The PAW files are Rh, Ti_sv and Br_GW. Each energy is the difference of two self-consistent total energies, with and without the hole (ΔSCF). The hole is spherical and has no spin, and the rest of the core is frozen. The runs have no spin. The electron goes to the Fermi level. Our own classical correction, for a charge and its mirror image with the calculated dipole, takes out the repulsion of the hole's periodic images. Charges are Bader's, from critic2, and count the hole's own. They're only a rough guide to a shift, since a hole makes its atom's basin swell, and the border between two atoms of one element moves easily. So a species' gain of Bader electrons overstates what the hole draws from the slab, most of all where its atom is bonded to the surface. A bond here is a distance within about 0.4 Å of the sum of two covalent radii.", "scale": "The calculation gives only differences, so each functional is made to match one measured line of each element, which no shift depends on: Ti 2p3/2 at 453.8 eV from the Fermi level in titanium (as given by the X-Ray Data Booklet); Br 3d5/2 at 77.36 eV in HBr gas (as given by Beach, 1985); Rh 3d5/2 at 307.2 eV from the Fermi level in rhodium (as given by the X-Ray Data Booklet).", "known_errors": "Our lab check was on faces of metals, clean and with atoms or small molecules. r²SCAN missed 19 measured shifts of the substrate's own top atoms by 0.07 eV on average, or 20% of their mean size (RPBE by 0.06 eV and PBEsol by 0.06 eV), and by 0.1 at most, and had the right sign in 15 of the 15 of 0.2 eV or more. It missed 34 binding energies by 0.20 eV on average, or 0.05% (RPBE by 0.26 eV and PBEsol by 0.27 eV), and by 0.7 at most. In a change of those from one species or surface to another it missed by 0.29 eV, or 23% of the changes' mean size. That met our own marks. It had no case like this one, with such a species on this sort of substrate, so these values' errors may be larger. A transition metal's own line in a compound is less sure: r²SCAN missed 6 measured shifts of Ti, Cr, Fe and Co between gases by 0.45 eV on average, or 18% (HSE06 by 0.30 eV). The scale of Ti is set in a metallic crystal, and carries over to other materials less well. On such scales r²SCAN's binding energies of gases were off from measurements by -0.1 to +0.1 eV for Sn, -1.2 to -0.3 eV for Ti, -1.1 to -0.3 eV for Cr, +0.3 to +0.4 eV for Fe and +0.2 to +0.9 eV for Co (at most 0.3%), and no other element was tested. A distance between such a line and another element's has that error too, and shifts between like compounds should be surer. On the molecules by which we chose the PAW files, r²SCAN's shifts differed on average from those of all-electron PySCF, whose whole core relaxes, by 0.09 eV for Ti (3%; 3 molecules; 0.10 eV in the final-state part alone) and 0.08 eV for Br (3%; 4 molecules; 0.01 eV in the final-state part alone). No all-electron calculation has tested the frozen core of Rh. In tests on Al, Cu or Ru, a line moved by 0.02 eV on average and 0.07 at most with the holes twice as far apart, at the same coverage (6 holes, in PBEsol); by 0.01 eV on average and 0.02 at most with a finer k-mesh (6 holes, in PBEsol); by 0.04 eV on average and 0.14 at most with a cutoff of 600 eV and exact projectors (6 holes, in r²SCAN). At the top of a tall species the holes' distance moved one by 0.11 eV. No thicker slab of a metal was tested. No shift of a surface species from a free molecule was checked against measurements, and such a one also has the error of the face's vacuum level. The lines are for this coverage, and include the field of the species in the other cells. In three PBEsol tests outside metals, a quarter of the coverage moved a line by 0.14 to 0.37 eV, or 14 to 27% of the species' change to the vacuum level. A line also depends on its structure: bonds 0.02 Å shorter moved one molecule's Hf 4f by 0.22 eV.", "doubts_on_the_structure": ["It counts as whole, but has 1 Br–Ti bond stretched by over 18%, and so has gone part of the way to a reaction."], "substrate": {"about": "Its own lines are of a hole in a supercell of 64 atoms of the bulk crystal, at the slab's calculated lattice. The scales' crystals have lattices of their own, so even a pure metal's line can differ a little from the one that sets its scale.", "binding_energy_eV": {"Rh 3d5/2": {"r²SCAN": 307.22, "RPBE": 307.22, "PBEsol": 307.22}}, "clean_face's_work_function_eV": {"r²SCAN": 5.14, "RPBE": 4.97, "PBEsol": 5.29}, "work_function_with_the_species_in_r²SCAN_eV": 4.7}, "lines": [{"line": "Ti 2p3/2", "atom": "Ti1", "which_is": "Ti in TiBr4, bonded to 4 Br, and to 4 Rh of the surface", "atoms_like_it_with_itself": 1, "bond_lengths_ang": {"Br": [2.53, 2.59, 2.69, 2.86], "surface Rh": [2.18, 2.57, 3.02, 3.05]}, "height_over_the_clean_face's_outermost_heavy_atom_ang": 1.9, "doubt": "So cases with and without spin compare poorly.", "binding_energy_eV": {"RPBE": 454.63, "PBEsol": 454.61}, "shifts": [{"from": "free TiBr4's Ti bonded to 4 Br", "eV": {"RPBE": -4.15, "PBEsol": -3.86}, "initial-state_part_in_r²SCAN_eV": -1.2, "final-state_part_in_r²SCAN_eV": -3.11}], "in_r²SCAN": {"bader_charge_without_and_with_the_hole_e": [1.55, 1.21], "species'_gain_of_bader_electrons_with_the_hole": 1.21, "correction_for_the_hole's_images_already_included_eV": 0.0}}, {"line": "Br 3d5/2", "atom": "Br2", "which_is": "Br in TiBr4, bonded to Ti, and to 3 Rh of the surface", "atoms_like_it_with_itself": 1, "bond_lengths_ang": {"Ti": [2.86], "surface Rh": [2.58, 2.63, 3.01]}, "height_over_the_clean_face's_outermost_heavy_atom_ang": 2.2, "binding_energy_eV": {"r²SCAN": 68.95, "RPBE": 69.04, "PBEsol": 69.04}, "shifts": [{"from": "free TiBr4's Br bonded to Ti", "eV": {"r²SCAN": -1.96, "RPBE": -1.94, "PBEsol": -1.71}, "initial-state_part_in_r²SCAN_eV": 0.67, "final-state_part_in_r²SCAN_eV": -2.63}], "in_r²SCAN": {"bader_charge_without_and_with_the_hole_e": [-0.41, 0.01], "species'_gain_of_bader_electrons_with_the_hole": 0.69, "correction_for_the_hole's_images_already_included_eV": -0.01}}, {"line": "Br 3d5/2", "atom": "Br3", "which_is": "Br in TiBr4, bonded to Ti, and to 2 Rh of the surface", "atoms_like_it_with_itself": 2, "bond_lengths_ang": {"Ti": [2.69], "surface Rh": [2.54, 2.75]}, "height_over_the_clean_face's_outermost_heavy_atom_ang": 2.3, "binding_energy_eV": {"r²SCAN": 69.05, "RPBE": 69.12, "PBEsol": 69.11}, "shifts": [{"from": "free TiBr4's Br bonded to Ti", "eV": {"r²SCAN": -1.86, "RPBE": -1.86, "PBEsol": -1.65}, "initial-state_part_in_r²SCAN_eV": 0.71, "final-state_part_in_r²SCAN_eV": -2.57}], "in_r²SCAN": {"bader_charge_without_and_with_the_hole_e": [-0.43, 0.0], "species'_gain_of_bader_electrons_with_the_hole": 0.69, "range_of_the_like_atoms'_initial-state_shifts_from_this_one_eV": [0.0, 0.1], "correction_for_the_hole's_images_already_included_eV": -0.01}}, {"line": "Br 3d5/2", "atom": "Br4", "which_is": "Br in TiBr4, bonded to Ti, and to Rh of the surface", "atoms_like_it_with_itself": 1, "bond_lengths_ang": {"Ti": [2.53], "surface Rh": [2.56]}, "height_over_the_clean_face's_outermost_heavy_atom_ang": 2.7, "binding_energy_eV": {"r²SCAN": 68.8, "RPBE": 68.87, "PBEsol": 68.84}, "shifts": [{"from": "free TiBr4's Br bonded to Ti", "eV": {"r²SCAN": -2.11, "RPBE": -2.12, "PBEsol": -1.92}, "initial-state_part_in_r²SCAN_eV": 0.2, "final-state_part_in_r²SCAN_eV": -2.31}], "in_r²SCAN": {"bader_charge_without_and_with_the_hole_e": [-0.49, 0.01], "species'_gain_of_bader_electrons_with_the_hole": 0.68, "correction_for_the_hole's_images_already_included_eV": -0.02}}, {"line": "Rh 3d5/2", "atom": "Rh5", "which_is": "surface Rh bonded to 9 Rh, and to Ti and Br of the species", "atoms_like_it_with_itself": 4, "bond_lengths_ang": {"Rh": "2.64 to 2.74", "species Ti": [2.18], "species Br": [3.01]}, "height_over_the_clean_face's_outermost_heavy_atom_ang": 0.0, "binding_energy_eV": {"r²SCAN": 307.19, "RPBE": 307.18, "PBEsol": 307.15}, "shifts": [{"from": "the substrate's own line", "eV": {"r²SCAN": -0.03, "RPBE": -0.04, "PBEsol": -0.07}, "initial-state_part_in_r²SCAN_eV": -0.41, "final-state_part_in_r²SCAN_eV": 0.38}], "in_r²SCAN": {"bader_charge_without_and_with_the_hole_e": [-0.2, -0.27], "range_of_the_like_atoms'_initial-state_shifts_from_this_one_eV": [-0.12, 0.03], "correction_for_the_hole's_images_already_included_eV": 0.0}}, {"line": "Rh 3d5/2", "atom": "Rh6", "which_is": "surface Rh bonded to 9 Rh, and to Br of the species", "atoms_like_it_with_itself": 4, "bond_lengths_ang": {"Rh": "2.64 to 2.73", "species Br": [2.64]}, "height_over_the_clean_face's_outermost_heavy_atom_ang": 0.0, "binding_energy_eV": {"r²SCAN": 306.84, "RPBE": 306.84, "PBEsol": 306.85}, "shifts": [{"from": "the substrate's own line", "eV": {"r²SCAN": -0.38, "RPBE": -0.38, "PBEsol": -0.37}, "initial-state_part_in_r²SCAN_eV": -0.45, "final-state_part_in_r²SCAN_eV": 0.07}], "in_r²SCAN": {"bader_charge_without_and_with_the_hole_e": [0.02, -0.09], "range_of_the_like_atoms'_initial-state_shifts_from_this_one_eV": [-0.02, 0.04], "correction_for_the_hole's_images_already_included_eV": 0.0}}], "agreement_of_the_functionals": {"shifts_whose_sign_they_agree_on": 5, "shifts_whose_sign_they_disagree_on": 0, "other_shifts_within_0.1_eV_of_zero_in_one_or_more": 1, "their_mean_span": "0.19 eV, or 11% of the shifts' mean size"}, "clean_face's_top_atoms'_binding_energies_in_r²SCAN_eV": ["Rh bonded to 9 Rh, 0.0 Å deep: 306.79", "Rh bonded to 12 Rh, 2.2 Å deep: 307.41"], "structure": {"about": "In Å, with z along the outward normal. The atoms with lines are numbered, and the rest of the species and the slab's nearest atoms follow.", "cell_ang": [[10.714, 0.0, 0.0], [-5.357, 9.279, 0.0], [0.0, 0.0, 20.0]], "atoms": ["Ti1 0.00 0.00 0.00", "Br2 2.17 -1.83 0.31", "Br3 -2.05 1.69 0.40", "Br4 1.72 1.71 0.73", "Rh5 0.48 -0.81 -1.97", "Rh6 -0.90 -3.16 -1.89", "Br -1.57 -2.02 0.41", "Rh -0.87 1.57 -1.84", "Rh 1.83 1.56 -1.83", "Rh 1.81 -3.14 -1.88", "Rh 3.19 -0.81 -1.89", "Rh -0.87 -0.03 -4.10", "Rh 1.81 -0.02 -4.10", "Rh -2.21 -5.45 -1.95", "Rh -0.87 -4.65 -4.07", "Rh 0.46 -2.37 -4.12", "Rh 0.46 -5.44 -1.94", "Rh -2.26 -0.83 -1.88", "Rh -2.21 -2.34 -4.09", "Rh -3.58 -3.14 -1.96", "Rh -3.57 1.54 -1.89", "Rh -2.21 3.85 -1.94", "Rh -6.21 -3.13 -1.95"]}, "run_times": ["the ground state of a slab in VASP, in PBEsol and then RPBE and then r²SCAN (69 atoms): 1,903 s on 16 vCPUs (AMD EPYC).", "a core hole of a slab in VASP, in PBEsol and then RPBE and then r²SCAN, 6 runs (69 atoms): 1,742 to 2,974 s each on 16 vCPUs (AMD EPYC)."]}